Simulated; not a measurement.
{"formula": "IrSn", "space_group": "P6_3/mmc", "property": "plasma frequency and Fermi velocity", "method": {"name": "r²SCAN", "program": "The DFT code and BoltzTraP2 26.3.1", "known_error": "In our tests on 28 metals, its plasma frequencies missed the measured ones by 13% in the median and were mostly too high, most of all in the magnets Fe and FeSn, at 1.7 and 2.6 times the measured."}, "notes": ["BoltzTraP2 interpolated the bands from 231 irreducible k-points. The sums over the Fermi surface are at 300 K, without spin–orbit coupling. The plasma frequency is Drude's, unscreened. All electrons are taken to have one mean free path λ, which isn't calculated. Correlations that make electrons heavier are left out."], "structure": {"cell": {"a": 3.99, "c": 5.634}, "sites": [["Ir", "2a", 0, 0, 0], ["Sn", "2c", "1/3", "2/3", 0.25]], "relaxed_in": "r²SCAN", "starting_structure": "a calculated one from the Open Quantum Materials Database"}, "values": {"plasma_frequency_eV": 6.42, "rms_fermi_velocity_1e5_m_per_s": 9.18, "resistivity_times_mean_free_path_1e-16_ohm_m2": 11.3, "lowest_plasma_frequency_eV": 5.32, "highest_plasma_frequency_eV": 6.91, "resistivity_times_mean_free_path_along_best_axis_1e-16_ohm_m2": 10.1, "resistivity_times_mean_free_path_along_worst_axis_1e-16_ohm_m2": 14.9}, "ground_state": {"method": "r²SCAN", "program": "dft", "energy_above_hull_meV_per_atom": 0, "magnetic_order": "none"}, "notes_on_the_results": {"notes": ["The plasma frequency is 6.91 eV in the ab plane and 5.32 along c, with a root mean square of 6.42. On their own k-mesh, these sums have 0.36 states per eV and atom at the Fermi level.", "The resistivity times λ is 10.1 × 10⁻¹⁶ Ω m² in the ab plane and 14.9 along c, with a harmonic mean of 11.3.", "The remaining notes are on the crystal's structure and ground state.", "The crystal's relaxation began in space group Pnma with 8 atoms in the primitive cell, and ended within 0.03 Å of the higher symmetry of space group P6_3/mmc."]}, "run_times": {"this_property": ["r²SCAN single point with band energies, 3 runs (4 atoms, 700 k-points): from 9 s (bands at 95 k-points) to 16 s (bands at 231 k-points) on 4 vCPUs (Intel Xeon), summing to 40 s.", "BoltzTraP2, band interpolation and Boltzmann transport, 2 runs (4 atoms): 10 s (3 bands, 231 irreducible k-points) and 11 s (4 bands, 95 irreducible k-points) on 4 vCPUs (AMD EPYC).", "Together these used 4.1 vCPU-minutes."]}}